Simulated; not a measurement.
{"formula": "Ni3Rh4Ir", "space_group": "C2/m", "property": "Mössbauer parameters", "of": {"nucleus": "193Ir"}, "method": {"name": "r²SCAN", "program": "dft", "known_error": "These runs use the DFT code's usual PAW data, as the ground state did."}, "notes": ["The hyperfine field rests on the calculated magnetic order, leaves out its orbital and dipolar parts, which can be as large, and isn't given as a value. It has hardly been tested at this nucleus, and may be several times off.", "Spin–orbit coupling is left out, which can move the gradients at and beside Ir. In our tests it moved some heavy elements' by next to nothing, and Bi's in Bi₂Se₃ by over half.", "The gradients are those of the magnetic state, whose order, uneven filling of the orbitals or slight distortion can give a site a gradient or an asymmetry that the structure's symmetry forbids.", "The remaining notes are on the crystal's structure and ground state.", "r²SCAN can give a metal moments that are too large, or that the real one lacks, and can choose the wrong order."], "structure": {"cell": {"a": 8.29, "b": 3.72, "c": 7.452, "beta": 116.9}, "sites": [["Ni", "2a", 0, 0, 0], ["Ni", "4i", 0.4981, 0, 0.2474], ["Rh", "4i", 0.2475, 0, 0.3724], ["Rh", "4i", 0.253, 0, 0.8786], ["Ir", "2c", 0, 0, 0.5]], "relaxed_in": "r²SCAN", "starting_structure": "a calculated one from the Alexandria database"}, "values": {"sites": {"Ir": {"isomer_shift_mm_per_s": 0.76, "quadrupole_splitting_mm_per_s": -0.46, "Vzz_1e21_V_per_m2": -2.73, "asymmetry": 0.71, "Vzz_axis": "at 37° to its shortest bond (to Rh)", "contact_hyperfine_field_T": null}}}, "ground_state": {"method": "r²SCAN", "program": "dft", "energy_above_hull_meV_per_atom": 40, "magnetic_order": "ferromagnetic"}, "notes_on_the_results": {"notes": ["The parameters are for atoms at rest. Velocities are for the γ ray of 73 keV. The splitting has the sign of eQVzz, for the ground level's tabulated quadrupole moment Q of +751 mb (Stone, IAEA, INDC(NDS)-0833, 2021).", "At Ir the calculation gives a contact hyperfine field of −52.7 T, counted as positive along the crystal's net spin moment.", "By Löwdin's projections in the DFT code, Ir's d orbitals hold 7.87 electrons, and dxy + dx²−y² − (dxz + dyz)/2 − dz² is +0.07, with z along the axis of Vzz. These counts move charge from anions to cations, so they compare only between sites with like neighbours, and to about 0.03 electron. A positive imbalance makes Vzz more positive, but uneven p orbitals, which aren't counted, often outweigh it.", "The isomer shift is against Ir metal, from the density at the nucleus by a straight line that is fitted to the measured shifts of 7 sites. So few sites make the known error itself unsure, and five of them are complex ions, which we calculated in salts of our own choice."]}, "run_times": {"this_property": ["r²SCAN single point with electric field gradients (8 atoms, 3,888 k-points, spin-polarised): 4.1 min on 16 vCPUs (Intel Xeon).", "r²SCAN single point with electric field gradients on a coarser k-mesh as a check (8 atoms, 1,944 k-points, spin-polarised): 6.2 min on 16 vCPUs (Intel Xeon).", "r²SCAN single point (8 atoms, 960 k-points, spin-polarised): 66 s on 16 vCPUs (AMD EPYC).", "Together these used 3.1 vCPU-hours."]}}